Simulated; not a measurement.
{"material": "amorphous SiO₂/largely crystalline HfO₂ with an oxide layer of 75% Tb and 25% Mg", "family": "dipole layers between amorphous silica and largely crystalline hafnia", "design": {"dopant": "Tb", "codopant": "Mg", "share": 25}, "added_cations_1e14_per_cm2": {"Mg": 1.81, "Tb": 5.44}, "method": "Learned potentials made this structure. NEP89 quenched the two films, and PET-MAD relaxed them, and then, with every mass set to 25 u, melted the middle of the stack at 5000 K, held it at 3200 K for 4.5 ps, cooled it to 1400 K in 9 ps and then to 100 K, and relaxed it. r²SCAN in our DFT code at 500 eV (PAW, Γ point, dipole correction) then relaxed it for up to 12 steps, towards 0.12 eV/Å. Atoms tagged 0 stayed where the potentials put them, and those tagged 2 moved as one body. The undoped stacks' and crystalline oxides' values were calculated beforehand in our DFT code, with the same PAW files. A threshold shift is the vacuum step of a blank, which is the same stack with a layer of HfO₂, less this stack's. The learned potential is poor for open 4f shells, so it melted Y in place of Tb, and only the DFT relaxation tells the two apart. There Tb is trivalent, with its 4f electrons held in the core, so their levels are left out of the gap.", "check_against_measurements": "This method missed its check: for six elements, differences between mean shifts were 0.32 V off, where 0.25 was allowed and predicting no change gives 0.44. That supports a large change's direction, and not its size. The other quantities are unchecked. No measured shift was compared for Tb.", "limits": "There is no silicon channel, gate metal or fixed charge, and the layer was put at the interface by hand. The potentials have no explicit long-range electrostatics. PET-MAD's energies favour large dipoles more than r²SCAN's do, so it probably exaggerates differences between layers. The slab's free faces can set its gap. The melt's height is fixed by an assumed volume for each oxide, which the added thickness mostly repeats.", "note": "This is one small glass. Its step scatters from glass to glass by 0.6 to 1.2 V, depending on the layer, so only the mean of many is a prediction. A state's shares are as our DFT code divides it among the atoms, and another division would give other shares.", "caution": "Some of these results are doubtful; see the notes after them.", "zero_of_the_shifts": "The blank only adds HfO₂ to HfO₂, which should shift nothing, yet its vacuum step lies 0.26 ± 0.05 V from that of the stack with no layer, for an unknown cause. So the zero of these shifts is unsure by about that much, and those from the blank were mostly more negative than the measured ones.", "threshold_shift_of_all_cells_V": {"mean": -0.389, "standard_error": 0.071, "cells": 128, "mean_from_the_stack_with_no_layer": -0.124}, "r2SCAN": {"vacuum_step_hafnia_less_silica_eV": -1.504, "slab_gap_eV": 4.313, "highest_filled_state_shares": {"O": 0.95, "Si": 0.03, "Hf": 0.01, "Tb": 0.01, "Mg": 0.0}, "lowest_empty_state_shares": {"O": 0.45, "Si": 0.0, "Hf": 0.54, "Tb": 0.01, "Mg": 0.01}, "threshold_shift_V": -0.136, "largest_force_left_eV_per_angstrom": 0.093, "dopants": {"Mg": {"effective_coordination_number": 4.01, "oxygen_bond_angstrom": 2.064, "share_of_its_oxygens_on_Si": 0.62, "share_of_its_oxygens_on_Hf": 0.38}, "Tb": {"effective_coordination_number": 5.22, "oxygen_bond_angstrom": 2.27, "share_of_its_oxygens_on_Si": 0.44, "share_of_its_oxygens_on_Hf": 0.64}}, "Si_O_Si_bridges": 42, "oxygens_on_one_Si": 12, "O_O_bonds": 0}, "HSE06_on_that_structure": {"vacuum_step_hafnia_less_silica_eV": -1.635, "slab_gap_eV": 5.345}, "structure_from_the_learned_potentials": {"cell_angstrom": [10.5, 10.5, 29.0], "elements": "O O Si O Si O Si O O O O Si O Si O O Si O O O O O O Si O O O O Si O O O Si Si Si O O Si O O Si O Si O O Si Si O O Si O Si Si O Si Si O O O O O O O O O O O Si O O Si Si O O Hf Hf O O O Hf Hf O O O O Hf Hf O Hf O Hf Hf O O O O O O O Hf Hf O O O O O O O O O Hf Hf O O O Hf Hf O O Hf O Hf O O O O Hf O Hf Hf O Hf Hf O O O O O Hf O Hf O O O O O O Tb O O O Tb Tb O Tb O Tb O Tb Mg O Mg O", "tags": "0000110011101101010100000011000010000101101100111010111101000110010010101112212211121221222121112122111121111221121212222122211122211222121212211111111111111111111", "positions_angstrom": [[2.664, 7.051, 7.505], [5.564, 3.476, 7.977], [6.219, 0.589, 7.007], [2.446, 10.055, 8.917], [5.402, 6.154, 13.59], [9.391, 4.216, 11.212], [6.163, 3.412, 6.476], [1.375, 8.033, 5.473], [10.156, 0.015, 13.032], [6.741, 6.75, 10.15], [10.23, 8.159, 11.906], [8.824, 4.387, 7.294], [5.064, 5.833, 12.014], [5.534, 2.576, 11.382], [7.292, 1.156, 8.119], [0.883, 5.769, 11.143], [5.41, 6.345, 5.983], [4.078, 7.063, 9.86], [6.736, 7.254, 5.674], [0.336, 10.182, 10.329], [0.376, 8.959, 7.724], [8.032, 5.595, 7.974], [9.531, 3.603, 8.535], [0.558, 3.048, 8.557], [3.46, 4.846, 8.555], [6.916, 9.828, 6.272], [5.972, 1.324, 10.457], [8.488, 1.878, 10.415], [0.179, 8.973, 6.126], [4.008, 6.889, 5.289], [3.392, 2.081, 8.577], [5.607, 4.732, 5.659], [0.528, 4.182, 11.32], [7.649, 8.38, 6.464], [3.836, 6.4, 8.432], [9.908, 4.815, 6.154], [5.872, 1.86, 6.01], [0.473, 9.716, 11.889], [5.21, 6.528, 7.581], [1.278, 7.864, 9.822], [5.704, 1.111, 14.07], [7.77, 8.082, 8.075], [5.306, 7.001, 10.906], [9.293, 6.873, 9.874], [9.162, 8.438, 5.827], [3.307, 0.58, 7.954], [7.922, 6.81, 9.033], [1.94, 9.404, 12.498], [8.738, 2.571, 13.088], [0.934, 4.253, 6.048], [4.203, 7.004, 14.293], [4.21, 3.451, 8.841], [7.395, 0.83, 9.776], [6.852, 3.511, 11.761], [1.064, 9.309, 9.139], [8.423, 2.987, 11.577], [0.987, 2.714, 5.427], [4.523, 3.434, 10.46], [1.383, 4.032, 7.578], [1.86, 5.415, 5.415], [4.829, 0.07, 7.703], [1.069, 3.227, 10.087], [4.634, 9.02, 17.684], [2.594, 0.757, 6.5], [7.766, 3.491, 6.495], [5.032, 2.045, 12.852], [0.278, 0.039, 5.619], [2.464, 6.873, 5.885], [5.345, 8.383, 11.722], [0.528, 1.597, 7.808], [0.153, 7.113, 10.687], [1.073, 1.298, 6.278], [1.941, 1.244, 16.945], [9.821, 8.532, 17.954], [9.078, 5.025, 19.539], [2.404, 8.694, 23.291], [0.934, 8.697, 21.897], [8.755, 8.606, 14.243], [8.905, 8.705, 21.69], [2.406, 1.692, 23.29], [8.756, 8.453, 19.62], [9.797, 10.334, 19.886], [7.703, 6.544, 19.193], [1.259, 10.445, 23.711], [7.805, 3.589, 19.228], [2.405, 5.19, 23.288], [10.322, 3.443, 22.175], [2.25, 6.576, 18.964], [7.659, 5.196, 23.275], [3.703, 6.943, 23.66], [5.068, 6.944, 22.185], [3.459, 1.786, 19.529], [3.702, 10.443, 23.666], [4.471, 0.51, 14.983], [10.283, 10.386, 16.064], [6.832, 6.979, 13.566], [8.905, 1.694, 21.693], [4.698, 3.431, 20.08], [0.937, 5.193, 21.892], [5.066, 10.444, 22.187], [3.69, 5.125, 19.432], [6.897, 8.87, 19.014], [2.146, 0.226, 19.434], [6.214, 10.23, 13.386], [3.651, 8.698, 21.704], [1.043, 3.798, 12.767], [10.161, 6.945, 19.98], [2.465, 3.471, 18.827], [1.834, 8.886, 17.622], [6.181, 8.696, 21.891], [5.069, 3.443, 22.184], [1.128, 3.173, 17.224], [10.205, 3.454, 20.173], [6.183, 1.692, 21.898], [6.946, 7.137, 16.515], [10.324, 6.945, 22.173], [6.028, 7.118, 18.231], [8.956, 6.948, 23.643], [6.512, 10.442, 23.709], [7.658, 8.696, 23.276], [8.909, 5.196, 21.69], [0.628, 6.965, 17.789], [1.258, 3.444, 23.711], [8.954, 10.447, 23.653], [3.655, 1.691, 21.704], [10.386, 5.059, 17.914], [8.848, 1.94, 19.556], [4.453, 1.273, 17.809], [7.66, 1.693, 23.28], [10.32, 10.447, 22.178], [3.703, 3.44, 23.66], [0.455, 10.435, 18.013], [5.929, 0.051, 18.454], [6.183, 5.196, 21.89], [6.514, 3.448, 23.706], [1.261, 6.942, 23.706], [4.776, 6.924, 19.983], [8.953, 3.446, 23.646], [8.247, 6.923, 15.095], [3.655, 5.19, 21.704], [3.31, 10.329, 16.544], [0.937, 1.696, 21.895], [6.514, 6.946, 23.704], [4.863, 0.095, 20.098], [10.282, 1.873, 18.171], [0.023, 6.918, 15.727], [5.53, 4.809, 14.496], [3.957, 9.113, 13.393], [2.602, 9.185, 15.122], [7.718, 9.88, 10.355], [4.679, 5.595, 17.71], [0.349, 4.703, 14.568], [3.154, 8.648, 19.493], [6.88, 1.906, 14.845], [7.528, 8.901, 12.304], [8.657, 5.07, 14.525], [0.463, 8.919, 14.674], [7.615, 0.957, 18.346], [9.189, 1.291, 14.75], [7.205, 3.76, 14.035], [2.123, 4.558, 16.052], [4.004, 5.3, 15.81], [10.397, 2.906, 15.62]]}, "structure_after_r2SCAN": {"cell_angstrom": [10.5, 10.5, 29.0], "elements": "O O Si O Si O Si O O O O Si O Si O O Si O O O O O O Si O O O O Si O O O Si Si Si O O Si O O Si O Si O O Si Si O O Si O Si Si O Si Si O O O O O O O O O O O Si O O Si Si O O Hf Hf O O O Hf Hf O O O O Hf Hf O Hf O Hf Hf O O O O O O O Hf Hf O O O O O O O O O Hf Hf O O O Hf Hf O O Hf O Hf O O O O Hf O Hf Hf O Hf Hf O O O O O Hf O Hf O O O O O O Tb O O O Tb Tb O Tb O Tb O Tb Mg O Mg O", "tags": "0000110011101101010100000011000010000101101100111010111101000110010010101112212211121221222121112122111121111221121212222122211122211222121212211111111111111111111", "positions_angstrom": [[2.664, 7.051, 7.505], [5.564, 3.476, 7.977], [6.219, 0.589, 7.007], [2.446, 10.055, 8.917], [5.363, 6.092, 13.518], [9.416, 4.184, 11.242], [6.163, 3.412, 6.476], [1.375, 8.033, 5.473], [10.071, -0.033, 12.955], [6.752, 6.732, 10.138], [10.258, 8.127, 11.907], [8.824, 4.387, 7.294], [5.032, 5.794, 11.94], [5.533, 2.563, 11.346], [7.292, 1.156, 8.119], [0.89, 5.743, 11.136], [5.41, 6.345, 5.983], [4.073, 7.085, 9.841], [6.736, 7.254, 5.674], [0.276, 10.159, 10.27], [0.376, 8.959, 7.724], [8.032, 5.595, 7.974], [9.531, 3.603, 8.535], [0.558, 3.048, 8.557], [3.46, 4.846, 8.555], [6.916, 9.828, 6.272], [5.974, 1.314, 10.426], [8.498, 1.867, 10.4], [0.179, 8.973, 6.126], [4.008, 6.889, 5.289], [3.392, 2.081, 8.577], [5.607, 4.732, 5.659], [0.555, 4.149, 11.306], [7.649, 8.38, 6.464], [3.836, 6.4, 8.432], [9.908, 4.815, 6.154], [5.872, 1.86, 6.01], [0.442, 9.719, 11.827], [5.21, 6.528, 7.581], [1.287, 7.849, 9.81], [5.651, 1.06, 14.012], [7.77, 8.082, 8.075], [5.306, 6.98, 10.871], [9.301, 6.865, 9.873], [9.162, 8.438, 5.827], [3.307, 0.58, 7.954], [7.933, 6.81, 9.026], [1.922, 9.451, 12.401], [8.678, 2.528, 13.077], [0.934, 4.253, 6.048], [4.167, 6.958, 14.2], [4.21, 3.451, 8.841], [7.404, 0.822, 9.76], [6.845, 3.506, 11.701], [1.069, 9.295, 9.125], [8.412, 2.97, 11.564], [0.987, 2.714, 5.427], [4.509, 3.424, 10.452], [1.383, 4.032, 7.578], [1.86, 5.415, 5.415], [4.829, 0.07, 7.703], [1.085, 3.205, 10.072], [4.52, 8.871, 17.52], [2.594, 0.757, 6.5], [7.766, 3.491, 6.495], [5.02, 2.023, 12.807], [0.278, 0.039, 5.619], [2.464, 6.873, 5.885], [5.358, 8.359, 11.681], [0.528, 1.597, 7.808], [0.17, 7.088, 10.674], [1.073, 1.298, 6.278], [1.854, 1.142, 16.815], [9.668, 8.391, 17.769], [8.947, 4.856, 19.341], [2.263, 8.53, 23.106], [0.793, 8.533, 21.713], [8.671, 8.57, 14.212], [8.763, 8.541, 21.506], [2.265, 1.528, 23.106], [8.621, 8.301, 19.438], [9.696, 10.164, 19.736], [7.581, 6.378, 19.021], [1.117, 10.281, 23.527], [7.697, 3.415, 18.982], [2.264, 5.026, 23.104], [10.181, 3.279, 21.99], [2.136, 6.404, 18.805], [7.518, 5.031, 23.09], [3.562, 6.778, 23.476], [4.927, 6.78, 22.0], [3.363, 1.634, 19.35], [3.561, 10.279, 23.481], [4.391, 0.42, 14.863], [10.263, 10.245, 15.931], [6.805, 6.89, 13.487], [8.764, 1.53, 21.508], [4.594, 3.27, 19.9], [0.796, 5.028, 21.707], [4.925, 10.28, 22.003], [3.568, 4.96, 19.26], [6.745, 8.695, 18.906], [2.059, 0.066, 19.241], [6.234, 10.215, 13.33], [3.51, 8.534, 21.52], [1.11, 3.724, 12.719], [10.036, 6.791, 19.78], [2.343, 3.318, 18.706], [1.706, 8.708, 17.472], [6.039, 8.531, 21.707], [4.928, 3.279, 22.0], [1.005, 3.038, 17.1], [10.073, 3.295, 19.983], [6.041, 1.528, 21.714], [6.82, 7.072, 16.378], [10.182, 6.78, 21.989], [5.906, 6.955, 18.084], [8.814, 6.783, 23.458], [6.371, 10.278, 23.525], [7.516, 8.531, 23.092], [8.767, 5.032, 21.505], [0.507, 6.83, 17.658], [1.117, 3.28, 23.527], [8.812, 10.283, 23.469], [3.513, 1.527, 21.52], [10.26, 4.91, 17.734], [8.723, 1.776, 19.372], [4.376, 1.136, 17.648], [7.519, 1.529, 23.096], [10.179, 10.283, 21.993], [3.561, 3.276, 23.476], [0.348, 10.274, 17.874], [5.823, -0.125, 18.272], [6.041, 5.031, 21.706], [6.372, 3.284, 23.521], [1.12, 6.777, 23.522], [4.655, 6.756, 19.823], [8.812, 3.282, 23.461], [8.181, 6.859, 15.028], [3.513, 5.026, 21.52], [3.207, 10.225, 16.413], [0.795, 1.531, 21.711], [6.373, 6.782, 23.52], [4.762, -0.057, 19.918], [10.159, 1.701, 18.006], [-0.055, 6.801, 15.592], [5.45, 4.734, 14.403], [3.93, 9.088, 13.302], [2.546, 9.074, 15.006], [7.725, 9.869, 10.318], [4.567, 5.436, 17.552], [0.236, 4.581, 14.477], [3.057, 8.479, 19.312], [6.783, 1.848, 14.849], [7.529, 8.845, 12.246], [8.554, 4.993, 14.503], [0.415, 8.778, 14.52], [7.543, 0.717, 18.172], [9.056, 1.129, 14.69], [7.136, 3.688, 14.044], [2.017, 4.418, 15.945], [3.885, 5.19, 15.659], [10.286, 2.764, 15.509]]}, "notes_on_the_results": {"known_limit": "Where our DFT code holds a lanthanide's 4f shell in the core, it uses pslibrary's PAW files with an added f projector. That projector was set by agreement with VASP, so a repeat in VASP isn't wholly independent. "}, "run_times": ["melt and quench of 2 cells with the learned potential PET-MAD, 64 runs (163 atoms): 2,876 to 5,284 s each on 4 vCPUs (AMD EPYC, Intel Xeon).", "r²SCAN relaxation in our DFT code, 128 runs (163 atoms): 132 to 1,214 s each on 16 vCPUs (AMD EPYC, Intel Xeon).", "HSE06 single point in our DFT code, 4 runs (163 atoms): 536 to 1,090 s each on 16 vCPUs (AMD EPYC, Intel Xeon)."]}